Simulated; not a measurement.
{"formula": "Ag5Au4Zn2", "space_group": "P2/m", "property": "electric field gradients and quadrupole couplings", "method": {"name": "r²SCAN", "program": "dft", "known_error": "These runs use's own PAW data, which differ from the ground state's."}, "notes": ["The gradients are for atoms at rest. Vzz is the tensor's principal value of largest size. A coupling is the size of eQVzz/h, for the isotope's tabulated quadrupole moment Q (Stone, IAEA, INDC(NDS)-0833, 2021). A site's number counts its element's sites in the structure's order.", "Spin–orbit coupling is left out, which can move the gradients at and beside Au. In our tests it moved some heavy elements' by next to nothing, and Bi's in Bi₂Se₃ by over half."], "caution": "Some of these results are doubtful; see the notes after them.", "structure": {"cell": {"a": 7.267, "b": 2.899, "c": 8.973, "beta": 94.68}, "sites": [["Ag", "1a", 0, 0, 0], ["Ag", "2m", 0.0414, 0, 0.3243], ["Ag", "2m", 0.3318, 0, 0.8558], ["Au", "2n", 0.2637, 0.5, 0.5714], ["Au", "2n", 0.305, 0.5, 0.1314], ["Zn", "2m", 0.4228, 0, 0.3628]], "relaxed_in": "r²SCAN", "starting_structure": "a calculated one from the Alexandria database"}, "values": {"sites": {"Ag1": {"Vzz_1e21_V_per_m2": -7.36, "asymmetry": 0.23}, "Ag2": {"Vzz_1e21_V_per_m2": -3.45, "asymmetry": 0.31}, "Ag3": {"Vzz_1e21_V_per_m2": -3.89, "asymmetry": 0.35}, "Au1": {"Vzz_1e21_V_per_m2": -16.6, "asymmetry": 0.46, "Vzz_axis": "along b (towards a neighbouring Au)", "isotope": "197Au", "quadrupole_coupling_size_MHz": 220, "highest_NQR_line_MHz": 114}, "Au2": {"Vzz_1e21_V_per_m2": -14.8, "asymmetry": 0.65, "Vzz_axis": "along b (towards a neighbouring Au)", "isotope": "197Au", "quadrupole_coupling_size_MHz": 196, "highest_NQR_line_MHz": 105}, "Zn": {"Vzz_1e21_V_per_m2": -2.66, "asymmetry": 0.94, "isotope": "67Zn", "quadrupole_coupling_size_MHz": 7.85, "highest_NQR_line_MHz": 2.1}}}, "ground_state": {"method": "r²SCAN", "program": "dft", "energy_above_hull_meV_per_atom": 30, "magnetic_order": "none"}, "notes_on_the_results": {"notes": ["By Löwdin's projections in the DFT code, Au1's d orbitals hold 9.78 electrons, and dxy + dx²−y² − (dxz + dyz)/2 − dz² is +0.02, with z along the axis of Vzz; Au2's d orbitals hold 9.79 electrons, and dxy + dx²−y² − (dxz + dyz)/2 − dz² is +0.02, with z along the axis of Vzz. These counts move charge from anions to cations, so they compare only between sites with like neighbours, and to about 0.03 electron. A positive imbalance makes Vzz more positive, but uneven p orbitals, which aren't counted, often outweigh it.", "The gradient at Au1 and Au2 is less sure than the known error says. Those of linear gold(I) were 11 to 38% too small, and those of square-planar gold(III) up to 1.9 mm/s off, most of all where the measured one is near zero.", "At Ag1, Ag2, Ag3 and Zn, a coarser mesh of k-points may change the gradient by up to a quarter, or by 0.04 × 10²¹ V/m² where it is small.", "Where the asymmetry is near 1, Vzz's sign and axis say little."]}, "run_times": {"this_property": ["r²SCAN single point with electric field gradients (11 atoms, 990 k-points): 3.4 min on 16 vCPUs (Intel Xeon).", "r²SCAN single point with electric field gradients on a coarser k-mesh as a check (11 atoms, 440 k-points): 34 s on 4 vCPUs (Intel Xeon).", "r²SCAN single point (11 atoms, 480 k-points): 27 s on 16 vCPUs (AMD EPYC).", "Together these used 64 vCPU-minutes."]}}